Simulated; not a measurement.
{"formula": "La2CoCu3", "space_group": "Pmm2", "property": "magnetocrystalline anisotropy and orbital moments", "method": {"name": "r²SCAN with spin–orbit coupling, in the projected form, by second variation, summed by tetrahedra", "program": "dft", "known_error": "On 20 ferromagnetic metals in our tests, given their measured structures and orders, it had the measured easy direction for 16 and the anisotropy constant within a factor of two for 10, but another order can reverse its sign. r²SCAN has no unique form for spins that can tilt. On 60 random magnets with small cells, in the DFT code but with smearing, older PAW data and coarser k-meshes, the spin–orbit part in its multicollinear form, which we trust less, differed from the projected form's by a median of 21%, and had the other sign for 6. In the projected form, second variation came within 10% of self-consistent runs for 56 of the 58 of those that had both."}, "notes": ["The anisotropy is for 0 K, and includes the dipolar energy. We haven't tested the orbital moments against measurements.", "An element's sites are numbered as they come in the structure.", "The remaining notes are on the crystal's structure and ground state.", "r²SCAN puts the magnetic metals Cr, Fe and Co too low in energy beside many of their compounds, so one that has been made can seem unstable, most of all where that element is among its competing phases.", "r²SCAN can give a metal moments that are too large, or that the real one lacks, and can choose the wrong order."], "values": {"anisotropy_constant_MJ_per_m3": 0.063, "anisotropy_energy_meV_per_magnetic_atom": 0.048, "easy_axis": "b", "hard_axis": "a", "direction_is_clear_of_the_k_point_error": true, "orbital_moments_μB": {"spins along b": {"La1": -0.013, "La2": -0.006, "Co": 0.072}, "spins along c": {"La1": 0.0, "La2": -0.014, "Co": 0.076}}}, "structure": {"cell": {"a": 3.908, "b": 4.368, "c": 7.199}, "sites": [["La", "1a", 0, 0, 0], ["La", "1b", 0, 0.5, 0.4825], ["Co", "1c", 0.5, 0, 0.3167], ["Cu", "1c", 0.5, 0, 0.6545], ["Cu", "1d", 0.5, 0.5, 0.1589], ["Cu", "1d", 0.5, 0.5, 0.8186]], "relaxed_in": "r²SCAN", "starting_structure": "a calculated one from the Alexandria database"}, "ground_state": {"method": "r²SCAN", "program": "dft", "energy_above_hull_meV_per_atom": 76, "magnetic_order": "antiferromagnetic"}, "notes_on_the_results": {"notes": ["In the calculated order, spins are parallel out to 5.86 Å, and opposed in all of the Co–Co pairs at 7.20 Å and in none at 7.82 Å. The real crystal's pattern can be another.", "Spin–orbit coupling is added to the collinear state by second variation. In r²SCAN the spin moments within atomic spheres are La1 ±0.11, La2 ±0.10, Co ±1.52 μB.", "The easiest direction is b. Spins along c cost 0.048 meV per magnetic atom more, and along a, the hardest, 0.142. The barrier between the first two is K = 0.063 MJ/m³, to within about 0.016 from the k-points and how they are summed.", "In meV per magnetic atom, the energy along c less that along b is made of +0.0343 from spin–orbit coupling in second variation with smearing, +0.0086 from removing the smearing and +0.0050 from the dipolar fields between the atoms (without a sample's shape). Half the change in each element's spin–orbit energy is La +0.0472, Co −0.0216, Cu +0.0084. That splits what two elements cause together equally between them, and would add up to the first part if second order were exact.", "Orbital moments are means over a site's atoms, projected on orthogonalised (Löwdin) atomic orbitals, in second variation, and positive where parallel to the atom's spin.", "The dipolar part is summed over the spin density of the run without spin–orbit coupling. It leaves out each atom's field on itself, taking an atom to be all the points that lie nearest to it. With touching spheres as the atoms, it would be +0.006 meV per magnetic atom, in place of +0.005.", "In its projected form, r²SCAN sees the spin density only along the direction that is being tested, so a tilt of the spins away from that direction has no exchange field.", "The finest k-mesh has 1,344 points. The directions' energies are summed on it by tetrahedra, which have no smearing but converge more slowly with the k-mesh. The density, the spin and orbital moments and the elements' shares have a Gaussian smearing of 0.1 eV. The PAW data and the cutoff, of 561 eV, are the defaults of the DFT code."]}, "run_times": {"this_property": ["r²SCAN single point (12 atoms, 168 k-points, spin-polarised): 39 s on 8 vCPUs (Intel Xeon).", "NumPy and SciPy, dipolar sum over the spin density: 4 s on 8 vCPUs (Intel Xeon).", "r²SCAN single point with force-theorem magnetic anisotropy, continued from the converged state (12 atoms, 168 k-points, 1,344-point k-mesh for the non-self-consistent bands, spin-polarised): 9.2 min on 8 vCPUs (Intel Xeon).", "Together these used 80 vCPU-minutes."]}}